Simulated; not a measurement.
{"property": "how strain changes a point defect's energies", "host": "α-quartz", "formula": "SiO2", "defect": "Hf on a site of Si paired with an interstitial Cu", "symbol": "Hf_Si–Cu_i", "method": "Plane-wave PAW DFT, in a supercell of 144 sites with one k-point away from Γ, Gaussian smearing of 0.01 eV and no symmetry, at 0 K and without vibrations, dispersion or spin–orbit coupling. Each charge starts from its own lowest site, structure and spin, which a search of many sites, rebonded shapes and random moves had found in r²SCAN and HSE06, without strain and with an older build. HSE06 relaxed the atoms to 0.005 eV/Å without strain, and to 0.01 at each strain of the series. DD-r²SCAN and r²SCAN each moved the atoms again, without strain. Each method has its own lattice and elastic constants, and its cutoff's middle is 510 eV in HSE06, 570 eV in DD-r²SCAN and 570 eV in r²SCAN. DD-r²SCAN is a dielectric-dependent global hybrid on r²SCAN, whose 41.7% of exact exchange is the inverse of r²SCAN's optical permittivity. G₀W₀ gives only the slope of the host's gap, on r²SCAN's orbitals and lattice and among 4×4×2 k-points, and warned that its gap or screening isn't converged. Each relaxed cell was searched for lower electronic states, with an open shell's net spin held. A strained one starts from the unstrained structure and magnetic order, so another form may come lower under strain. Dipoles come from the stress less the perfect supercell's, averaged over the defect's own symmetry. Charged formation energies have Kumagai and Oba's correction, with r²SCAN's static permittivity and its slope in the strain. Their dipoles take the band edge's own slope, in place of the program's estimated offset.", "known_error": "Against measurements, and as a share of their mean size, HSE06 missed the volumes of 12 dopants in Si, Ge, GaAs and diamond by 20% on average, the pressure shifts of 16 levels in Si, Ge, GaAs and InP by 19%, and the traceless dipoles of 6 defects in Si and diamond by 26%, with every clear sign right. Most of those levels' shifts are largely the band's own. No other host was checked, and so no oxide or nitride.", "definitions": "Strain and stress are positive in tension. The conventional cell's a lies along x and its b in the plane of x and y, and tensors are listed as xx, yy, zz, yz, xz and xy. The elastic dipole is minus the formation energy's slope in the strain, with the atoms' chemical potentials fixed. The relaxation volume is that energy's slope in the pressure, where 1 Å³ is 6.24 meV/GPa. It's the crystal's change of volume at a fixed number of sites. An atom's listed neighbours are only its nearest, and may leave out bonds that are over about a tenth longer. A charged defect's values depend on where its electrons go, and have the Fermi level tied to the valence band's top unless they name the conduction band. Where a strain splits either edge, dipoles and slopes take its mean, while the series takes the highest valence state and the lowest conduction one. Under biaxial strain the crystal is a film on the named plane with a free face, and under uniaxial stress a bar along the named direction with free sides, both by linear elasticity. Slopes are for the printed orientation under each equivalent plane or direction. The series takes at each sign the one that lowers the energy most, as if the defect could turn. Each charge is oriented and turned by itself, so the difference of two charges' printed slopes needn't be a level's. The values hold only for the printed form and its copies under the host's symmetry. Any form on an unlike site or along an unlike bond wasn't strained, though it can lie close in energy and have slopes of the other sign.", "notes": ["In this host relaxation volumes, and the slopes that follow from them, can depend on the supercell's size. In r²SCAN a larger supercell changed 5 of 14 tested states' relaxation volumes in this host by 12 to 26%.", "A charged state's volume from the pressure series' energies is rough in this host. A level that involves a strongly relaxed state can depend on the cell. ", "By the search it can also take the charge -1, at which it wasn't strained.", "All the methods share a supercell and k-point that needn't have the host's symmetry. Where an unpaired electron has nearly equal orbitals to choose from, that can pick one or turn the dipole."], "host_crystal": {"space_group": "P3_221", "a_b_c_Å": {"HSE06": [4.982, 4.982, 5.467], "DD-r²SCAN": [4.904, 4.904, 5.392], "r²SCAN": [4.919, 4.919, 5.416]}, "volume_per_atom_Å3": {"HSE06": 13.06, "DD-r²SCAN": 12.48, "r²SCAN": 12.61}, "bulk_modulus_GPa": {"HSE06": 32, "DD-r²SCAN": 36, "r²SCAN": 38}, "elastic_constants_in_HSE06_GPa": {"C11": 87, "C12": -3, "C13": 7, "C14": 20, "C24": -20, "C33": 94, "C44": 55, "C56": 20, "C66": 45}, "band_gap_eV": {"HSE06": 7.7, "DD-r²SCAN": 10.63, "r²SCAN": 6.61}, "gap_under_pressure_meV_per_GPa": {"HSE06": 105.0, "DD-r²SCAN": 129.0, "r²SCAN": 93.1, "G₀W₀": 77.2}, "dipole_to_add_per_unit_charge_for_the_conduction_band_in_HSE06_eV": [3.5, 3.5, 3.0, 0.0, 0.0, 0.0]}, "states": [{"charge": 2, "net_spin_μB": 1, "structure_in_HSE06": {"point_group_within_0.04_Å": "1", "in_words": "One Hf has 4 O at 1.89 to 2.02 Å, and lies 0.44 Å from a site of Si, which in the perfect crystal has 4 neighbours at a mean 1.61 Å. One Cu lies between the sites, with 2 O at 1.89 to 1.91 Å and 2 O at 2.10 to 2.25 Å. The host's other largest moves are O by 0.58 Å, O by 0.58 Å, O by 0.55 Å and O by 0.49 Å. The largest moments, in μB, are 0.78 on Cu.", "nearest_atoms_Å": ["Cu 1.43 -0.13 -0.45", "Hf -1.42 0.06 0.39", "O -0.11 0.87 -0.91", "O -2.40 1.39 1.29", "O -2.45 -1.25 -0.49", "O 3.12 -1.00 -0.30", "O 0.25 -0.71 1.19", "O 1.69 -1.47 -2.24", "O -3.04 2.27 3.64"]}, "Bader_charges_and_volumes_in_HSE06": "Hf +2.75 e and 12.4 Å³; Cu +1.33 e and 10.6 Å³; the perfect host's O -1.68 e and 18.2 Å³; the perfect host's Si +3.35 e and 2.7 Å³", "elastic_dipole_eV": {"HSE06": [-0.5, 9.1, -0.4, 3.1, 1.1, -3.6], "DD-r²SCAN": [-0.9, 10.9, -0.3, 3.6, 2.2, -4.7], "r²SCAN": [-0.2, 10.1, 0.9, 3.1, 2.3, -4.5]}, "relaxation_volume_Å3": {"HSE06": 14.8, "DD-r²SCAN": 15.6, "r²SCAN": 16.2}, "relaxation_volume_with_the_Fermi_level_at_the_conduction_band_Å3": {"HSE06": 48.4, "DD-r²SCAN": 56.9, "r²SCAN": 46.0}, "slopes_of_the_formation_energy": {"meV_per_%_of_biaxial_strain": {"(0 0 1)": {"HSE06": -87, "DD-r²SCAN": -101, "r²SCAN": -97}}, "meV_per_%_of_strain_under_uniaxial_stress": {"[1 0 0]": {"HSE06": 20, "DD-r²SCAN": 39, "r²SCAN": 30}, "[1 1 0]": {"HSE06": -36, "DD-r²SCAN": -30, "r²SCAN": -24}, "[0 1 0]": {"HSE06": -109, "DD-r²SCAN": -139, "r²SCAN": -128}}}}, {"charge": 1, "net_spin_μB": 0, "structure_in_HSE06": {"point_group_within_0.1_Å": "2", "in_words": "One Cu lies between the sites, with 4 O at 2.07 to 2.14 Å and 1 Hf at 2.78 Å. One Hf has 4 O at 1.90 to 1.97 Å, and lies 0.38 Å from a site of Si, which in the perfect crystal has 4 neighbours at a mean 1.61 Å. The host's other largest moves are O by 0.56 Å, O by 0.54 Å, O by 0.46 Å and O by 0.41 Å.", "nearest_atoms_Å": ["Hf -1.40 -0.05 -0.03", "Cu 1.39 -0.02 -0.03", "O -2.40 1.31 0.82", "O -2.44 -1.39 -0.88", "O -0.10 0.74 -1.27", "O -0.07 -0.85 1.19", "O 3.11 1.02 0.68", "O 3.11 -1.07 -0.73", "O -3.08 2.09 3.20", "O -3.13 -2.15 -3.26"]}, "Bader_charges_and_volumes_in_HSE06": "Cu +0.74 e and 14.3 Å³; Hf +2.72 e and 12.1 Å³", "elastic_dipole_eV": {"HSE06": [1.1, 11.0, 4.3, 1.5, 0.0, 0.1], "DD-r²SCAN": [1.8, 12.4, 4.9, 1.6, 0.1, 0.0], "r²SCAN": [1.9, 11.5, 5.6, 1.0, 0.0, 0.0]}, "relaxation_volume_Å3": {"HSE06": 27.8, "DD-r²SCAN": 28.9, "r²SCAN": 26.9}, "relaxation_volume_with_the_Fermi_level_at_the_conduction_band_Å3": {"HSE06": 44.7, "DD-r²SCAN": 49.5, "r²SCAN": 41.8}, "slopes_of_the_formation_energy": {"meV_per_%_of_biaxial_strain": {"(0 0 1)": {"HSE06": -115, "DD-r²SCAN": -134, "r²SCAN": -121}}, "meV_per_%_of_strain_under_uniaxial_stress": {"[1 0 0]": {"HSE06": 2, "DD-r²SCAN": 10, "r²SCAN": 10}, "[1 1 0]": {"HSE06": -85, "DD-r²SCAN": -90, "r²SCAN": -80}, "[0 1 0]": {"HSE06": -82, "DD-r²SCAN": -91, "r²SCAN": -80}}}}], "levels": [{"transition": "(+2/+1)", "above_the_valence_band_eV": {"HSE06": 1.41, "DD-r²SCAN": 3.62, "r²SCAN": 0.66}, "growth_of_its_distance_from_the_valence_band_meV_per_GPa": {"HSE06": 82, "DD-r²SCAN": 83, "r²SCAN": 67}, "growth_of_its_distance_from_the_conduction_band_meV_per_GPa": {"HSE06": 23, "DD-r²SCAN": 46, "r²SCAN": 26}}], "agreement_of_the_methods": "Each of the defect's volumes and slopes has 3 methods. Of the 14 that aren't close to zero, they agree on every sign, and their range is a median 17% of the largest size. They agree on the order of the charges' volumes.", "series_in_HSE06": {"hydrostatic_pressure": {"volume_change_%": [-1.5, 0.0, 1.5], "pressure_GPa": [0.52, 0.0, -0.45], "band_gap_eV": [7.754, 7.702, 7.649], "charge_+2": {"change_in_formation_energy_meV": [46, 0, -32], "the_same_at_the_conduction_band_meV": [150, 0, -138], "mean_distance_from_Hf_to_its_4_nearest_O_Å": [1.947, 1.947, 1.946], "mean_distance_from_Cu_to_its_3_nearest_O_Å": [1.965, 1.967, 1.969]}, "charge_+1": {"change_in_formation_energy_meV": [88, 0, -78], "the_same_at_the_conduction_band_meV": [140, 0, -131], "mean_distance_from_Cu_to_its_4_nearest_O_Å": [2.102, 2.106, 2.111], "mean_distance_from_Hf_to_its_4_nearest_O_Å": [1.933, 1.933, 1.933]}, "(+2/+1)_above_the_valence_band_eV": [1.448, 1.405, 1.359]}, "biaxial_strain_on_(0 0 1)": {"strain_%": [-2.0, -1.0, 0.0, 1.0, 2.0], "stress_GPa": [-1.82, -0.88, 0.0, 0.78, 1.53], "volume_change_per_unit_strain": 1.85, "band_gap_eV": [7.834, 7.768, 7.702, 7.633, 7.55], "rise_of_the_valence_top_beyond_its_mean_slope_meV": [-1, -1, 0, 4, 21], "charge_+2": {"change_in_formation_energy_meV": [186, 89, 0, -72, -102], "the_same_at_the_conduction_band_meV": [450, 221, 0, -211, -407], "mean_distance_from_Hf_to_its_4_nearest_O_Å": [1.947, 1.947, 1.947, 1.947, 1.947], "mean_distance_from_Cu_to_its_3_nearest_O_Å": [1.961, 1.965, 1.967, 1.97, 1.97]}, "charge_+1": {"change_in_formation_energy_meV": [250, 121, 0, -107, -188], "the_same_at_the_conduction_band_meV": [382, 187, 0, -177, -340], "mean_distance_from_Cu_to_its_4_nearest_O_Å": [2.093, 2.1, 2.106, 2.113, 2.119], "mean_distance_from_Hf_to_its_4_nearest_O_Å": [1.933, 1.933, 1.933, 1.934, 1.934]}, "(+2/+1)_above_the_valence_band_eV": [1.469, 1.437, 1.405, 1.37, 1.32]}, "uniaxial_stress_along_[1 0 0]_unless_another_is_named": {"strain_%": [-1.0, 0.0, 1.0], "stress_GPa": [-0.8, 0.0, 0.8], "volume_change_per_unit_strain": 0.89, "band_gap_eV": [7.733, 7.702, 7.657], "rise_of_the_valence_top_beyond_its_mean_slope_meV": [0, 0, 13], "charge_+2": {"direction": ["[1 0 0]", null, "[0 1 0]"], "change_in_formation_energy_meV": [-24, 0, -85], "the_same_at_the_conduction_band_meV": [38, 0, -176], "mean_distance_from_Hf_to_its_4_nearest_O_Å": [1.949, 1.947, 1.95], "mean_distance_from_Cu_to_its_3_nearest_O_Å": [1.965, 1.967, 1.965]}, "charge_+1": {"direction": ["[1 0 0]", null, "[1 1 0]"], "change_in_formation_energy_meV": [-1, 0, -73], "the_same_at_the_conduction_band_meV": [29, 0, -118], "mean_distance_from_Cu_to_its_4_nearest_O_Å": [2.102, 2.106, 2.109], "mean_distance_from_Hf_to_its_4_nearest_O_Å": [1.934, 1.933, 1.934]}, "(+2/+1)_above_the_valence_band_eV": [1.428, 1.405, 1.418]}}, "run_times": ["HSE06 relaxation and search for lower states of the perfect supercell, in the DFT code (144 atoms): 24 s on one H200.", "HSE06 relaxation and search for lower states, in the DFT code, 2 runs (145 atoms): 31 to 45 s each on one H100.", "HSE06 relaxations and searches for lower states under strain of the perfect supercell, in the DFT code, 2 runs (144 atoms): 36 to 37 s each on one H100.", "HSE06 relaxations and searches for lower states under strain of the perfect supercell, in the DFT code, 3 runs (144 atoms): 38 to 68 s each on one H200.", "HSE06 relaxations and searches for lower states under strain, in the DFT code, 2 runs (145 atoms): 159 to 191 s each on one H100.", "DD-r²SCAN relaxation and search for lower states of the perfect supercell, in the DFT code (144 atoms): 47 s on one H200.", "DD-r²SCAN relaxation and search for lower states, in the DFT code, 2 runs (145 atoms): 45 to 55 s each on one H100.", "r²SCAN relaxation and search for lower states of the perfect supercell, in the DFT code (144 atoms): 97 s on 8 vCPUs (AMD EPYC).", "r²SCAN relaxation and search for lower states, in the DFT code, 2 runs (145 atoms): 265 to 281 s each on 8 vCPUs (AMD EPYC 9755)."]}